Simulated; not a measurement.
{"formula": "Rb2Ag(CO3)2", "space_group": "C2/m", "property": "orbital make-up of the electronic states", "method": {"name": "r²SCAN, with Löwdin's projections of the states", "program": "our DFT code", "known_error": "In our tests on 61 crystals, our DFT code and VASP agreed within 0.05 eV on a centre and 1 point on a share nine times in ten, but another choice of orbitals often changes a share by 10 to 60% of itself, and typically moves a centre by 0.1 eV, or by 0.3 for an early metal's d and 0.7 for a metal's p."}, "notes": ["Our DFT code projects the states on free atoms' orbitals, made orthogonal by Löwdin's method, and our own script averages over energy, so counts and shares are approximate.", "A shell's centre is the mean energy of the middle 80% of its filled states, over all its element's atoms, and its marks are the means around their 10% and 90% points. Its count includes its share of the bonds, so a formally empty shell has one too.", "What a shell has below the lowest energy that is counted, as in the 2s bands of N, O and F, is left out, so its count can be short.", "Energies are from the valence-band top, and states are counted down to −12 eV, or −17 for Rb 4p. A shell may have gaps between its marks, so its centre is a mean and needn't be a level. Weight in a distant band can pull a mark far out, and the centre too.", "The shares of the highest filled and the lowest empty state are means over any states that are degenerate with them. Those within 0.3 eV can differ, since a flatter band nearby can outweigh that state.", "The rest of the states lies in shells that aren't named, such as most elements' outer s, or in no orbital, as between the atoms. Most metals' empty p shells aren't projected on, so their neighbours' counts and shares take in part of that weight.", "These states are calculated without spin–orbit coupling, which would split Rb 4p.", "The remaining notes are on the crystal's structure and ground state.", "r²SCAN can choose the wrong magnetic order, or give one to a crystal that really has none."], "caution": "The crystal's structure or ground state is in some doubt; see the notes after the results.", "structure": {"cell": {"a": 11.507, "b": 5.131, "c": 6.556, "beta": 114.81}, "sites": [["Rb", "4i", 0.1888, 0, 0.6918], ["Ag", "2a", 0, 0, 0], ["C", "4i", 0.4928, 0, 0.2204], ["O", "4i", 0.3733, 0, 0.1442], ["O", "8j", 0.0606, 0.2857, 0.2648]], "relaxed_in": "r²SCAN", "starting_structure": "a calculated one from the Alexandria database"}, "values": {"filled_shells": {"Rb 4p": {"electrons_per_atom": 6.0, "centre_eV": -9.43, "lower_mark_eV": -9.7, "upper_mark_eV": -8.8}, "Ag 4d": {"electrons_per_atom": 9.5, "centre_eV": -3.4, "lower_mark_eV": -5.2, "upper_mark_eV": -1.6}, "C 2p": {"electrons_per_atom": 1.4, "centre_eV": -6.43, "lower_mark_eV": -7.4, "upper_mark_eV": -4.8}, "O 2p": {"electrons_per_atom": 4.8, "centre_eV": -3.62, "lower_mark_eV": -7.6, "upper_mark_eV": -0.9}}, "shares_within_0.3_eV_of_the_valence_band_top_percent": {"O 2p": 62, "Ag 4d": 33, "C 2p": 1, "the rest": 4}, "shares_within_0.3_eV_of_the_conduction_band_bottom_percent": {"O 2p": 58, "Ag 4d": 38, "C 2p": 1, "the rest": 3}, "shares_of_the_highest_filled_state_percent": {"O 2p": 65, "Ag 4d": 31, "C 2p": 1, "the rest": 3}, "shares_of_the_lowest_empty_state_percent": {"O 2p": 55, "Ag 4d": 40, "C 2p": 2, "the rest": 4}}, "ground_state": {"method": "r²SCAN", "program": "our DFT code", "energy_above_hull_meV_per_atom": 0, "magnetic_order": "antiferromagnetic"}, "notes_on_the_results": {"notes": ["The highest energy at which Rb 4p holds most of the states is −9.25 eV, and the next band begins 0.10 eV above that.", "The remaining notes are on the crystal's structure and ground state.", "In r²SCAN, a gap as narrow as this crystal's is often half the real one, or less."]}, "run_times": {"this_property": ["Our DFT code, r²SCAN single point with density of states (22 atoms, 100 k-points, 567-point k-mesh for the density of states, spin-polarised): 2.3 min on 16 vCPUs (Intel Xeon)."]}}